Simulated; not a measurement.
{"formula": "Ag3AlTe3", "space_group": "P2_1/c", "property": "relaxed structure and formation energy", "method": {"name": "r²SCAN+rVV10", "program": "dft"}, "notes": ["A learned potential took the relaxation's first steps, and DFT finished it. No distortion of lower symmetry was looked for, except any that an order of spins or orbitals brings, so the crystal may be unstable against one.", "The values with spin–orbit coupling rest on a further run, with no atom moved. All the others leave it out.", "The hull is built from a list of measured and predicted phases of these elements, in the same method. Most of those were relaxed by a learned potential and then loosely by DFT, which in a few left the potential's cell as it was.", "In our tests the cohesive energies of 22 transition metals missed by 0.4 eV per atom on average, and a compound carries its elements' errors in proportion.", "A label such as Ag1 counts that element's sites, in the structure's order.", "The formation energy is relative to fcc Ag, fcc Al and trigonal Te.", "Our list of phases has no other structure of this formula, so none was compared.", "r²SCAN+rVV10 puts Cu's and Ag's filled d levels too high, so such a compound's gap is typically 0.6 to 1.1 eV too narrow, and can close."], "caution": "Some of these results are doubtful; see the notes after them.", "structure": {"cell": {"a": 7.274, "b": 8.186, "c": 13.581, "beta": 97.05}, "sites": [["Ag", "4e", -0.0019, 0.2228, 0.4184], ["Ag", "4e", 0.0747, 0.0519, 0.7447], ["Ag", "4e", 0.2214, 0.5745, 0.9113], ["Al", "4e", 0.3619, 0.0808, 0.0826], ["Te", "4e", 0.2516, 0.1168, 0.579], ["Te", "4e", 0.2778, 0.631, 0.7118], ["Te", "4e", 0.2736, 0.5773, 0.4148]], "relaxed_in": "r²SCAN+rVV10", "before_relaxation": {"source": "a calculated one from the Alexandria database", "space_group": "P2_1/c", "cell": {"a": 7.727, "b": 8.32, "c": 13.797, "beta": 95.37}, "sites": [["Ag", "4e", 0.0113, 0.2303, 0.4149], ["Ag", "4e", 0.0972, 0.0373, 0.7472], ["Ag", "4e", 0.1593, 0.6093, 0.9111], ["Al", "4e", 0.3378, 0.0804, 0.0738], ["Te", "4e", 0.2364, 0.1163, 0.5685], ["Te", "4e", 0.2378, 0.6178, 0.706], ["Te", "4e", 0.3117, 0.5798, 0.4059]]}}, "values": {"formation_energy_eV_per_atom": -0.165, "energy_above_hull_meV_per_atom": 98, "cohesive_energy_eV_per_atom": 3.13, "band_gap_eV": 1.34, "gap_is_direct": false, "least_direct_gap_eV": 1.44, "density_g_per_cm3": 6.07, "volume_Å3_per_atom": 28.66, "magnetic_order": "none", "formation_energy_with_spin_orbit_eV_per_atom": -0.156, "band_gap_with_spin_orbit_eV": 1.34, "least_direct_gap_with_spin_orbit_eV": 1.39, "dimensions_of_bonding": 3, "is_polar": false, "nearest_neighbours_Å": {"Al–Te": 2.59, "Ag–Te": 2.75}, "neighbours": {"Ag1": "5 Te (2 at 2.78 to 2.81 and 3 at 3.32 to 3.58 Å) and 4 Ag at 2.93 to 3.21 Å", "Ag2": "3 Te at 2.78 Å and 3 Ag (1 at 2.84, 1 at 3.10 and 1 at 3.16 Å)", "Ag3": "3 Te (1 at 2.75, 1 at 2.83 and 1 at 2.87 Å) and 3 Ag (1 at 2.84, 1 at 2.93 and 1 at 3.21 Å) [1 more Te at 3.48 Å]", "Al": "4 Te at 2.59 to 2.65 Å [AlTe₄ tetrahedron, angles 98 to 123°]", "Te1": "1 Al at 2.60 Å and 4 Ag (3 at 2.75 to 2.81 and 1 at 3.32 Å)", "Te2": "1 Al at 2.59 Å and 3 Ag (2 at 2.78 and 1 at 2.83 Å)", "Te3": "2 Al at 2.63 and 2.65 Å and 4 Ag (2 at 2.78 to 2.87 and 2 at 3.53 to 3.58 Å)"}, "shortest_distances_of_other_pairs_Å": {"Al–Al": 3.45, "Ag–Al": 3.62}, "lowest_mixture_of_other_formulas": [{"formula": "AgAlTe2", "space_group": "I-42d", "share_of_atoms": 0.571, "formation_energy_eV_per_atom": -0.398, "structure_is_from": "the Materials Project"}, {"formula": "Ag2Te", "space_group": "P2_1/c", "share_of_atoms": 0.429, "formation_energy_eV_per_atom": -0.081, "structure_is_from": "the Materials Project"}], "energy_above_that_mixture_meV_per_atom": 98}, "notes_on_the_results": {"notes": ["The crystal's relaxation moved far from the starting structure.", "Through its 5 Te, Ag1 shares edges with 4 Ag and 2 Al, and corners with 6 Ag (Ag–Te–Ag 62 to 138°) and 3 Al. Through their 3 Te, Ag2 and Ag3 each share an edge with 1 Ag, and corners with 6 Ag (Ag–Te–Ag 61 to 138°) and 4 Al. Through its 4 Te, Al shares edges with 2 Ag and 1 Al, and corners with 11 Ag.", "No moments survive from a start with parallel spins.", "The band gap is indirect, from a point near k = (0.43, 0, −0.52) to Γ. The least direct gap lies at Γ. Here k is in the reciprocal axes of the conventional cell."], "on_the_method": {"known_error": "On compounds with a large volume per atom in our tests, it missed measured formation enthalpies by 0.06 eV per atom and volumes by 1.7% on average. Its competing phases and elements may have used any of our builds. Put on one zero, their energies agreed within 0.13 meV per atom in nine of ten, but about one magnetic run in fifty ended in another state."}}, "run_times": {"relaxation_and_ground_state": ["The learned potential PET-MAD, first guess at the structure, which DFT may not use (28 atoms): 13 s on 4 vCPUs (AMD EPYC).", "r²SCAN+rVV10 single point, 2 runs (28 atoms): 29 s (48 k-points) and 32 s (12 k-points, spin-polarised) on 16 vCPUs (Intel Xeon).", "r²SCAN+rVV10 single point (28 atoms, 12 k-points): 45 s on 4 vCPUs (Intel Xeon).", "r²SCAN+rVV10 relaxation (28 atoms, 12 k-points, 11 steps): 48 s on 16 vCPUs (Intel Xeon).", "r²SCAN+rVV10 single point with band energies, 3 runs (28 atoms, 18 k-points): from 33 s (bands at 29 k-points) to 87 s (bands at 80 k-points) on 16 vCPUs (Intel Xeon), summing to 2.6 min.", "r²SCAN+rVV10+SOC single point with band energies (28 atoms, 12 k-points, bands at 13 k-points): 90 s on 16 vCPUs (Intel Xeon).", "Together these used 99 vCPU-minutes."]}}